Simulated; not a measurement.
{"formula": "LaNbGe", "space_group": "P4/nmm", "property": "magnetic ground state among collinear orders", "method": {"name": "r²SCAN", "program": "dft", "known_error": "On metals with no moment on V to Ni or in an f shell in our tests, it told rightly whether a magnet has a net moment or is an antiferromagnet in 4 of 7, gave moments to 7 of 18 that have no magnetic order, and made weak magnets' moments several times too large. Its competing phases and elements may have used any of our builds. Put on one zero, their energies agreed within 0.13 meV per atom in nine of ten, but about one magnetic run in fifty ended in another state."}, "notes": ["The moments are spins alone, and a site's is that within a sphere whose radius is about 0.4 of its atom's shortest bond.", "The polarisation is averaged over about 0.1 eV.", "r²SCAN can give a metal moments that are too large, or that the real one lacks, and can choose the wrong order."], "caution": "Some of these results are doubtful; see the notes after them.", "values": {"magnetic_order": "ferromagnetic", "kind_of_order_is_decided_in_this_method": false, "net_moment_μB_per_formula_unit": 0.67, "magnetisation_T": 0.11, "site_moments_μB": {"La": 0.23}, "spin_polarisation_at_fermi_level_percent": 48, "list_of_orders": [{"order": "parallel spins", "energy_meV_per_magnetic_atom": 0}, {"order": "spins opposed in all of the La–La pairs at 6.65 Å", "energy_meV_per_magnetic_atom": 7.4}, {"order": "no moments", "energy_meV_per_magnetic_atom": 67}]}, "structure": {"origin_choice": 2, "cell": {"a": 4.096, "c": 8.527}, "sites": [["La", "2c", 0.25, 0.25, 0.3509], ["Nb", "2a", 0.75, 0.25, 0], ["Ge", "2c", 0.25, 0.25, 0.7823]], "relaxed_in": "r²SCAN", "starting_structure": "a calculated one from the Alexandria database"}, "ground_state": {"method": "r²SCAN", "program": "dft", "energy_above_hull_meV_per_atom": 39}, "notes_on_the_results": {"notes": ["By their coarse meshes of k-points, the list's energies can be several meV off.", "The magnetic order is undecided, since a rougher run with opposed spins, which are slight within the atomic spheres, ended near or below parallel spins and wasn't followed up. The values are for the lowest of the other states.", "No state is clearly lower than this one, of those found from seven collinear starts. The list's distances and energies, per La, are from rougher runs with fewer k-points, on the structure relaxed from parallel spins. With the two compared states relaxed and with the full k-points, the best other state lies 7.8 meV per La higher. One rougher run, whose opposed spins are slight within the atomic spheres, ended 2.9 meV per La above parallel spins, and isn't counted among the other states. So parallel spins may lead by less or not at all."]}}